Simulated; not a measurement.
{"pair": "Ru–Pd", "atomic_numbers": [44, 46], "series": ["Short-range repulsion between Ru and another atom", "Short-range repulsion between Pd and another atom"], "about": "The energy of two neutral atoms as they're pushed together, over that of the separate atoms in the same method. It sets how an ion scatters and slows in plasma etching, sputtering and implantation. Each value is that of the lowest electronic state found with the nuclei at rest. A real collision can be too fast to stay in that state, and can eject electrons, and in a solid the neighbours change the last few eV.", "method": "All-electron calculations in PySCF, spin-unrestricted, with scalar relativity (spin-free X2C), Gaussian nuclei, density fitting and no spin–orbit coupling. The basis is Dyall's uncontracted all-electron triple-zeta one, to which we added even-tempered diffuse functions, and d and f functions in its gaps. It has no counterpoise correction. Of the functionals, r²SCAN is the main one, and only ωB97M-V has a term for dispersion.", "search": "At each distance r²SCAN searched the spins and the numbers of filled σ, π, δ and φ orbitals, in the like double-zeta basis, with real orbitals and the symmetry C2v. It moved one electron at a time, tried the neighbouring distances' configurations and orbitals, and tried opposite spins on the two atoms. The other methods ranked up to twelve of its configurations within 2 eV of its lowest, in that basis. Its own lowest few and each of theirs were then run in the triple-zeta basis, where each method gives its lowest. They all start from r²SCAN's orbitals, so they can miss a state that it puts higher or lacks, as where Hartree–Fock would part the two spins further, or slide into another of the same symmetry. No solution's stability was tested, so one may be a saddle point, and too high. For each free atom, up to eight within 2 eV were run in every method. A d-block atom was also run from every high-spin filling of its s and d orbitals, and of their hybrids. Under about 100 eV, Hartree–Fock then made a like search of its own for the pair, and gives the lower of its two results. MP2 and CCSD(T) weren't run on that search's states.", "correlated_methods": "CCSD(T) is unrestricted MP2 in the triple-zeta basis, plus the difference between CCSD(T) and MP2 in the double-zeta one, without its highest empty orbitals. For the pair it's the lowest over the configurations that are lowest in r²SCAN, ωB97M-V or MP2. A run with an amplitude over 0.6 has broken down, and isn't counted, for the pair or for an atom. CCSD(T) also needs the same Hartree–Fock determinant in both bases. So under 100 eV it isn't given where a jump in the difference between their MP2 correlation energies suggests otherwise, as at about 0.2% of points. MP2 and CCSD(T) correlate the outer 34 of the 90 electrons, and are given only at distances where a gap still lies between those and the rest. In MP2 tests of four heavy pairs that freeze shallow shells, that raised the repulsion by up to 4% at 20 to 110 eV, and by up to 16% at a few eV.", "formulas": "ZBL, Kr–C and Molière aren't calculations of this pair. They're the general screened Coulomb formulas that simulators of sputtering and implantation use, with the last two on Firsov's screening length, as in SDTrimSP's manual (Mutzke et al., report IPP 2019-02).", "numerical_checks": "A sample of 89 pairs was searched again, about twice as widely. Atoms with open d shells are the hardest to search, and there is one such atom in 39 of those pairs, and two in 14. Of the sample's 1845 distances, the second search was over 0.05 eV lower at 5 (at worst by 0.08 eV, for Mg–La at 2.2 Å, or 4% of its energy of 2.11 eV), and the first at 4 (at worst by 0.12 eV, for Br–Zr at 2 Å, or 7.1% of its energy of -1.67 eV). At 24 test geometries of 12 pairs, a much finer grid, exact integrals on the same density, and dropping fewer nearly dependent functions each moved r²SCAN's repulsion by at most 0.004 eV, and at most 0.7%.", "lab_check": "This sort of pair hasn't been checked against measurements, which we have only for pairs of noble gases. Pairs of noble gases missed our check against 26 curves of 14 pairs, which were fitted to the scattering of fast beams between 1954 and 1974, and mostly come from one review (Leonas, Sov. Phys. Usp. 15, 266 (1973)). At the middles of those curves, from 0.4 to 78 eV, r²SCAN's closest approach is off by a mean 5.4% (the mark was 5%, the signed mean is +3.7% and the worst 13%), CCSD(T)'s by 5.4% and the ZBL formula's by 9.7%. In its changes between pairs, of a mean 0.61 Å, r²SCAN is off by 21% (the mark was a third), with the right sign in 219 of the 222 over 0.1 Å.", "doubts": ["Some of these results are doubtful; see the notes after them."], "free_atoms_in_r²SCAN": {"Ru": {"spin": 4, "highest_filled_level_eV": -4.29}, "Pd": {"spin": 0, "highest_filled_level_eV": -4.03, "spin_in_other_methods": {"Hartree–Fock": 2}}}, "energies_eV": [{"distance_Å": 0.35, "r²SCAN": 8101.7, "LDA": 8077.9, "PBE0": 8097.7, "ωB97M-V": 8102.8, "Hartree–Fock": 8120.9, "ZBL": 8087.6, "Kr–C": 7620.0, "Molière": 8513.0}, {"distance_Å": 0.4, "r²SCAN": 5554.9, "LDA": 5535.8, "PBE0": 5550.8, "ωB97M-V": 5554.7, "Hartree–Fock": 5565.8, "MP2": 5561.8, "CCSD(T)": 5562.2, "ZBL": 5596.2, "Kr–C": 5248.3, "Molière": 6128.3}, {"distance_Å": 0.45, "r²SCAN": 3946.6, "LDA": 3930.6, "PBE0": 3943.7, "ωB97M-V": 3946.7, "Hartree–Fock": 3956.3, "MP2": 3952.2, "CCSD(T)": 3952.1, "ZBL": 3980.9, "Kr–C": 3710.2, "Molière": 4508.3}, {"distance_Å": 0.5, "r²SCAN": 2902.0, "LDA": 2890.1, "PBE0": 2900.6, "ωB97M-V": 2903.2, "Hartree–Fock": 2910.3, "MP2": 2906.3, "CCSD(T)": 2906.7, "ZBL": 2896.1, "Kr–C": 2680.2, "Molière": 3369.8}, {"distance_Å": 0.6, "r²SCAN": 1656.4, "LDA": 1647.2, "PBE0": 1655.4, "ωB97M-V": 1657.6, "Hartree–Fock": 1663.7, "MP2": 1659.6, "CCSD(T)": 1660.4, "ZBL": 1615.3, "Kr–C": 1473.0, "Molière": 1947.3}, {"distance_Å": 0.7, "r²SCAN": 962.7, "LDA": 955.3, "PBE0": 961.7, "ωB97M-V": 963.6, "Hartree–Fock": 968.3, "MP2": 964.9, "CCSD(T)": 965.4, "ZBL": 949.6, "Kr–C": 853.6, "Molière": 1160.9}, {"distance_Å": 0.8, "r²SCAN": 553.6, "LDA": 548.4, "PBE0": 553.0, "ωB97M-V": 554.5, "Hartree–Fock": 557.6, "MP2": 554.8, "CCSD(T)": 555.2, "ZBL": 580.4, "Kr–C": 514.2, "Molière": 707.2}, {"distance_Å": 0.9, "r²SCAN": 324.9, "LDA": 321.0, "PBE0": 324.6, "ωB97M-V": 325.7, "Hartree–Fock": 327.8, "MP2": 325.5, "CCSD(T)": 325.8, "ZBL": 365.9, "Kr–C": 318.6, "Molière": 437.8}, {"distance_Å": 1.0, "r²SCAN": 195.7, "LDA": 192.6, "PBE0": 195.6, "ωB97M-V": 196.5, "Hartree–Fock": 198.5, "MP2": 195.4, "CCSD(T)": 196.2, "ZBL": 236.6, "Kr–C": 201.7, "Molière": 274.5}, {"distance_Å": 1.1, "r²SCAN": 120.1, "LDA": 117.3, "PBE0": 120.1, "ωB97M-V": 120.7, "Hartree–Fock": 122.9, "MP2": 119.5, "CCSD(T)": 120.3, "ZBL": 156.4, "Kr–C": 129.7, "Molière": 173.8}, {"distance_Å": 1.2, "r²SCAN": 74.44, "LDA": 71.71, "PBE0": 74.54, "ωB97M-V": 75.06, "Hartree–Fock": 77.71, "MP2": 73.35, "CCSD(T)": 74.47, "ZBL": 105.5, "Kr–C": 84.41, "Molière": 111.0}, {"distance_Å": 1.3, "r²SCAN": 46.2, "LDA": 43.52, "PBE0": 46.49, "ωB97M-V": 46.96, "Hartree–Fock": 50.31, "MP2": 44.8, "CCSD(T)": 46.31, "ZBL": 72.45, "Kr–C": 55.47, "Molière": 71.37}, {"distance_Å": 1.4, "r²SCAN": 28.28, "LDA": 25.73, "PBE0": 28.75, "ωB97M-V": 29.23, "Hartree–Fock": 33.05, "MP2": 26.98, "CCSD(T)": 28.44, "ZBL": 50.57, "Kr–C": 36.73, "Molière": 46.17}, {"distance_Å": 1.5, "r²SCAN": 16.77, "LDA": 14.31, "PBE0": 17.3, "ωB97M-V": 17.86, "Hartree–Fock": 21.9, "MP2": 15.7, "CCSD(T)": 17.05, "ZBL": 35.84, "Kr–C": 24.47, "Molière": 30.02}, {"distance_Å": 1.6, "r²SCAN": 9.477, "LDA": 7.143, "PBE0": 10.06, "ωB97M-V": 10.58, "Hartree–Fock": 14.73, "MP2": 8.215, "CCSD(T)": 9.697, "ZBL": 25.74, "Kr–C": 16.39, "Molière": 19.6}, {"distance_Å": 1.8, "r²SCAN": 1.826, "LDA": 0.148, "PBE0": 2.678, "ωB97M-V": 3.259, "Hartree–Fock": 5.974, "MP2": 1.744, "CCSD(T)": 2.352, "ZBL": 13.76, "Kr–C": 7.444, "Molière": 8.455}, {"distance_Å": 2.0, "r²SCAN": -1.36, "LDA": -2.677, "PBE0": -0.555, "ωB97M-V": -0.046, "Hartree–Fock": 2.188, "MP2": -0.808, "CCSD(T)": -0.886, "ZBL": 7.653, "Kr–C": 3.426, "Molière": 3.693}, {"distance_Å": 2.2, "r²SCAN": -2.303, "LDA": -3.43, "PBE0": -1.528, "ωB97M-V": -1.071, "Hartree–Fock": 0.687, "MP2": -1.523, "CCSD(T)": -1.833, "ZBL": 4.387, "Kr–C": 1.593, "Molière": 1.629}], "closest_approach": {"about": "The turning point of a head-on collision with that energy in the centre-of-mass frame, by interpolating each method's energies.", "values": [{"energy_eV": 1, "distance_Å": {"r²SCAN": 1.837, "LDA": 1.763, "PBE0": 1.878, "ωB97M-V": 1.911, "Hartree–Fock": 2.138, "MP2": 1.841, "CCSD(T)": 1.861, "ZBL": 2.771, "Kr–C": 2.323, "Molière": 2.32}, "formulas'_errors_in_%_of_r²SCAN's_distance": {"ZBL": 50.9, "Kr–C": 26.5, "Molière": 26.3}, "of_the_methods_but_Hartree–Fock": {"spread_in_%_of_r²SCAN's_distance": 8.1, "against_ZBL": "all stop the atoms closer together"}}, {"energy_eV": 3, "distance_Å": {"r²SCAN": 1.755, "LDA": 1.695, "PBE0": 1.787, "ωB97M-V": 1.811, "Hartree–Fock": 1.94, "MP2": 1.743, "CCSD(T)": 1.774, "ZBL": 2.342, "Kr–C": 2.035, "Molière": 2.051}, "formulas'_errors_in_%_of_r²SCAN's_distance": {"ZBL": 33.4, "Kr–C": 15.9, "Molière": 16.8}, "of_the_methods_but_Hartree–Fock": {"spread_in_%_of_r²SCAN's_distance": 6.6, "against_ZBL": "all stop the atoms closer together"}}, {"energy_eV": 10, "distance_Å": {"r²SCAN": 1.591, "LDA": 1.554, "PBE0": 1.601, "ωB97M-V": 1.611, "Hartree–Fock": 1.689, "MP2": 1.57, "CCSD(T)": 1.595, "ZBL": 1.907, "Kr–C": 1.725, "Molière": 1.76}, "formulas'_errors_in_%_of_r²SCAN's_distance": {"ZBL": 19.9, "Kr–C": 8.4, "Molière": 10.6}, "of_the_methods_but_Hartree–Fock": {"spread_in_%_of_r²SCAN's_distance": 3.6, "against_ZBL": "all stop the atoms closer together"}}, {"energy_eV": 30, "distance_Å": {"r²SCAN": 1.388, "LDA": 1.372, "PBE0": 1.391, "ωB97M-V": 1.395, "Hartree–Fock": 1.423, "MP2": 1.379, "CCSD(T)": 1.389, "ZBL": 1.553, "Kr–C": 1.45, "Molière": 1.5}, "formulas'_errors_in_%_of_r²SCAN's_distance": {"ZBL": 11.9, "Kr–C": 4.4, "Molière": 8.1}, "of_the_methods_but_Hartree–Fock": {"spread_in_%_of_r²SCAN's_distance": 1.7, "against_ZBL": "all stop the atoms closer together"}}, {"energy_eV": 100, "distance_Å": {"r²SCAN": 1.138, "LDA": 1.132, "PBE0": 1.138, "ωB97M-V": 1.139, "Hartree–Fock": 1.144, "MP2": 1.136, "CCSD(T)": 1.138, "ZBL": 1.214, "Kr–C": 1.16, "Molière": 1.223}, "formulas'_errors_in_%_of_r²SCAN's_distance": {"ZBL": 6.7, "Kr–C": 1.9, "Molière": 7.5}, "of_the_methods_but_Hartree–Fock": {"spread_in_%_of_r²SCAN's_distance": 0.6, "against_ZBL": "all stop the atoms closer together"}}, {"energy_eV": 300, "distance_Å": {"r²SCAN": 0.915, "LDA": 0.913, "PBE0": 0.915, "ωB97M-V": 0.916, "Hartree–Fock": 0.917, "MP2": 0.916, "CCSD(T)": 0.916, "ZBL": 0.945, "Kr–C": 0.913, "Molière": 0.981}, "formulas'_errors_in_%_of_r²SCAN's_distance": {"ZBL": 3.2, "Kr–C": -0.3, "Molière": 7.1}, "of_the_methods_but_Hartree–Fock": {"spread_in_%_of_r²SCAN's_distance": 0.3, "against_ZBL": "all stop the atoms closer together"}}, {"energy_eV": 1000, "distance_Å": {"r²SCAN": 0.693, "LDA": 0.692, "PBE0": 0.693, "ωB97M-V": 0.693, "Hartree–Fock": 0.694, "MP2": 0.693, "CCSD(T)": 0.694, "ZBL": 0.69, "Kr–C": 0.67, "Molière": 0.73}, "formulas'_errors_in_%_of_r²SCAN's_distance": {"ZBL": -0.4, "Kr–C": -3.3, "Molière": 5.3}, "of_the_methods_but_Hartree–Fock": {"spread_in_%_of_r²SCAN's_distance": 0.3, "against_ZBL": "all stop the atoms farther apart"}}, {"energy_eV": 3000, "distance_Å": {"r²SCAN": 0.4944, "LDA": 0.4938, "PBE0": 0.4944, "ωB97M-V": 0.4945, "Hartree–Fock": 0.4949, "MP2": 0.4947, "CCSD(T)": 0.4947, "ZBL": 0.4943, "Kr–C": 0.4823, "Molière": 0.521}, "formulas'_errors_in_%_of_r²SCAN's_distance": {"ZBL": 0.0, "Kr–C": -2.5, "Molière": 5.3}, "of_the_methods_but_Hartree–Fock": {"spread_in_%_of_r²SCAN's_distance": 0.2, "against_ZBL": "they disagree on the sign"}}]}, "momentum_transfer_cross_section": {"about": "The classical scattering integral of 1 − cos θ over the impact area, at that energy in the centre-of-mass frame, by our own quadrature. A calculated curve counts only where it's positive, so the pair's attraction is left out. The nuclear stopping is the energy that the moving atom loses to one at rest, integrated over the impact area, and so is that area times half its loss in a head-on collision. It's for the elements' mean masses, and leaves out electronic stopping.", "values": [{"energy_eV": 100, "area_Å²": {"r²SCAN": 4.64, "LDA": 4.58, "PBE0": 4.64, "ωB97M-V": 4.64, "MP2": 4.61, "CCSD(T)": 4.64, "ZBL": 5.36, "Kr–C": 4.84, "Molière": 5.31}, "formulas'_errors_in_%_of_r²SCAN's_area": {"ZBL": 15.6, "Kr–C": 4.4, "Molière": 14.5}, "nuclear_stopping": {"Ru on Pd": {"energy_in_the_laboratory_eV": 195, "eV_Å²": {"r²SCAN": 452.0, "ZBL": 522.0}}, "Pd on Ru": {"energy_in_the_laboratory_eV": 205, "eV_Å²": {"r²SCAN": 476.0, "ZBL": 550.0}}}}, {"energy_eV": 300, "area_Å²": {"r²SCAN": 3.06, "LDA": 3.05, "PBE0": 3.06, "ωB97M-V": 3.06, "MP2": 3.06, "CCSD(T)": 3.06, "ZBL": 3.32, "Kr–C": 3.09, "Molière": 3.51}, "formulas'_errors_in_%_of_r²SCAN's_area": {"ZBL": 8.4, "Kr–C": 0.8, "Molière": 14.7}, "nuclear_stopping": {"Ru on Pd": {"energy_in_the_laboratory_eV": 585, "eV_Å²": {"r²SCAN": 894.0, "ZBL": 970.0}}, "Pd on Ru": {"energy_in_the_laboratory_eV": 616, "eV_Å²": {"r²SCAN": 942.0, "ZBL": 1020.0}}}}, {"energy_eV": 1000, "area_Å²": {"r²SCAN": 1.81, "LDA": 1.8, "PBE0": 1.81, "ωB97M-V": 1.81, "MP2": 1.81, "CCSD(T)": 1.81, "ZBL": 1.83, "Kr–C": 1.72, "Molière": 2.03}, "formulas'_errors_in_%_of_r²SCAN's_area": {"ZBL": 1.3, "Kr–C": -4.5, "Molière": 12.5}, "nuclear_stopping": {"Ru on Pd": {"energy_in_the_laboratory_eV": 1950, "eV_Å²": {"r²SCAN": 1760.0, "ZBL": 1780.0}}, "Pd on Ru": {"energy_in_the_laboratory_eV": 2053, "eV_Å²": {"r²SCAN": 1850.0, "ZBL": 1880.0}}}}, {"energy_eV": 3000, "area_Å²": {"r²SCAN": 0.993, "LDA": 0.99, "PBE0": 0.992, "ωB97M-V": 0.993, "MP2": 0.994, "CCSD(T)": 0.994, "ZBL": 0.978, "Kr–C": 0.929, "Molière": 1.1}, "formulas'_errors_in_%_of_r²SCAN's_area": {"ZBL": -1.5, "Kr–C": -6.5, "Molière": 10.6}, "nuclear_stopping": {"Ru on Pd": {"energy_in_the_laboratory_eV": 5849, "eV_Å²": {"r²SCAN": 2900.0, "ZBL": 2860.0}}, "Pd on Ru": {"energy_in_the_laboratory_eV": 6159, "eV_Å²": {"r²SCAN": 3060.0, "ZBL": 3010.0}}}}]}, "electronic_states": {"about": "In r²SCAN. The screening is the energy as a share of the bare nuclei's repulsion. The spin is the excess of electrons with one spin over those with the other, or 2S. Where S² is well over S(S + 1), the determinant mixes several spin states, and its spin needn't be the true ground state's. Other methods' spins are given where their lowest configuration's differs. A dipole is positive if the second atom's end is. The next configuration's energy is over the lowest's, and is given only where one that was run lies within 1 eV. It has to differ in its numbers of σ, π, δ or φ electrons, or of doubly filled orbitals.", "values": [{"distance_Å": 0.35, "screening": 0.0973, "electrons": "35 σ, 38 π, 13 δ, 4 φ", "spin": 4, "S²": 6.01, "highest_filled_level_eV": -5.3, "dipole_D": -1.41, "next_configuration_eV": 0.93, "starts_tried": 24}, {"distance_Å": 0.4, "screening": 0.0762, "electrons": "36 σ, 38 π, 12 δ, 4 φ", "spin": 2, "S²": 2.02, "highest_filled_level_eV": -4.87, "dipole_D": -0.98, "starts_tried": 23}, {"distance_Å": 0.45, "screening": 0.0609, "electrons": "36 σ, 38 π, 12 δ, 4 φ", "spin": 2, "S²": 2.02, "highest_filled_level_eV": -4.71, "dipole_D": -1.1, "spin_in_other_methods": {"Hartree–Fock": 4}, "next_configuration_eV": 0.39, "starts_tried": 30}, {"distance_Å": 0.5, "screening": 0.0498, "electrons": "36 σ, 38 π, 16 δ", "spin": 4, "S²": 6.15, "highest_filled_level_eV": -4.52, "dipole_D": -1.26, "next_configuration_eV": 0.66, "starts_tried": 24}, {"distance_Å": 0.6, "screening": 0.0341, "electrons": "36 σ, 38 π, 16 δ", "spin": 2, "S²": 2.54, "highest_filled_level_eV": -4.88, "dipole_D": -1.2, "spin_in_other_methods": {"Hartree–Fock": 4}, "next_configuration_eV": 0.24, "starts_tried": 26}, {"distance_Å": 0.7, "screening": 0.0231, "electrons": "36 σ, 38 π, 16 δ", "spin": 2, "S²": 2.09, "highest_filled_level_eV": -4.02, "dipole_D": -2.0, "spin_in_other_methods": {"Hartree–Fock": 4}, "next_configuration_eV": 0.71, "starts_tried": 19}, {"distance_Å": 0.8, "screening": 0.0152, "electrons": "36 σ, 38 π, 16 δ", "spin": 2, "S²": 2.05, "highest_filled_level_eV": -4.08, "dipole_D": -2.02, "spin_in_other_methods": {"Hartree–Fock": 4}, "next_configuration_eV": 0.62, "starts_tried": 18}, {"distance_Å": 0.9, "screening": 0.01, "electrons": "36 σ, 38 π, 16 δ", "spin": 2, "S²": 2.04, "highest_filled_level_eV": -4.33, "dipole_D": -2.21, "next_configuration_eV": 0.42, "starts_tried": 25}, {"distance_Å": 1.0, "screening": 0.00671, "electrons": "36 σ, 38 π, 16 δ", "spin": 2, "S²": 2.03, "highest_filled_level_eV": -4.28, "dipole_D": -2.33, "spin_in_other_methods": {"Hartree–Fock": 4}, "next_configuration_eV": 0.17, "starts_tried": 17}, {"distance_Å": 1.1, "screening": 0.00453, "electrons": "37 σ, 37 π, 16 δ", "spin": 2, "S²": 2.01, "highest_filled_level_eV": -4.41, "dipole_D": -0.84, "next_configuration_eV": 0.12, "starts_tried": 17}, {"distance_Å": 1.2, "screening": 0.00306, "electrons": "37 σ, 37 π, 16 δ", "spin": 2, "S²": 2.01, "highest_filled_level_eV": -4.19, "dipole_D": -1.03, "next_configuration_eV": 0.3, "starts_tried": 18}, {"distance_Å": 1.3, "screening": 0.00206, "electrons": "37 σ, 37 π, 16 δ", "spin": 2, "S²": 2.01, "highest_filled_level_eV": -3.88, "dipole_D": -0.92, "next_configuration_eV": 0.28, "starts_tried": 17}, {"distance_Å": 1.4, "screening": 0.00136, "electrons": "37 σ, 37 π, 16 δ", "spin": 2, "S²": 2.01, "highest_filled_level_eV": -4.09, "dipole_D": -0.33, "next_configuration_eV": 0.1, "starts_tried": 16}, {"distance_Å": 1.5, "screening": 0.000863, "electrons": "36 σ, 38 π, 16 δ", "spin": 2, "S²": 2.02, "highest_filled_level_eV": -3.62, "dipole_D": -1.5, "next_configuration_eV": 0.34, "starts_tried": 21}, {"distance_Å": 1.6, "screening": 0.00052, "electrons": "36 σ, 38 π, 16 δ", "spin": 2, "S²": 2.01, "highest_filled_level_eV": -4.01, "dipole_D": -1.11, "next_configuration_eV": 0.49, "starts_tried": 24}, {"distance_Å": 1.8, "screening": 0.000113, "electrons": "37 σ, 38 π, 15 δ", "spin": 4, "S²": 6.03, "highest_filled_level_eV": -4.41, "dipole_D": -0.53, "spin_in_other_methods": {"LDA": 2, "MP2": 2}, "next_configuration_eV": 0.43, "starts_tried": 16}, {"distance_Å": 2.0, "screening": -9.33e-05, "electrons": "37 σ, 38 π, 15 δ", "spin": 4, "S²": 6.06, "highest_filled_level_eV": -4.57, "dipole_D": -0.48, "next_configuration_eV": 0.82, "starts_tried": 17}, {"distance_Å": 2.2, "screening": -0.000174, "electrons": "37 σ, 38 π, 15 δ", "spin": 4, "S²": 6.1, "highest_filled_level_eV": -4.69, "dipole_D": -0.51, "next_configuration_eV": 0.58, "starts_tried": 18}]}, "convergence_with_the_basis": [{"distance_Å": 0.5, "r²SCAN_eV": {"double_zeta": 2927.5, "triple_zeta": 2902.0, "quadruple_zeta": 2892.2}, "triple_over_quadruple_in_%": 0.3}, {"distance_Å": 0.9, "r²SCAN_eV": {"double_zeta": 329.8, "triple_zeta": 324.9, "quadruple_zeta": 322.9}, "triple_over_quadruple_in_%": 0.6}, {"distance_Å": 1.4, "r²SCAN_eV": {"double_zeta": 29.25, "triple_zeta": 28.28, "quadruple_zeta": 28.15}, "triple_over_quadruple_in_%": 0.4}, {"distance_Å": 1.8, "r²SCAN_eV": {"double_zeta": 1.963, "triple_zeta": 1.826, "quadruple_zeta": 1.814}, "triple_over_quadruple_in_%": 0.6}], "against_VASP": {"about": "How close VASP's PAW files can come. These are other runs than those above: r²SCAN without spin and with Fermi smearing of 0.3 eV, for the pair and its atoms, so that both codes treat spin and occupations alike. The values are free energies. VASP had its PBE-made files, a cubic box of 11 Å and the stated cutoff. Its error is against PySCF with all electrons, and includes those of its frozen cores, its overlapping spheres, its cutoff and its box, and that of PySCF's basis. The box's reached 3.5% in tests with Cs, at 3 eV. VASP's error is given as a percentage only where the all-electron repulsion is over 3 eV. A null is a run that didn't converge or finish, as VASP's may not where its spheres overlap far.", "values": [{"distance_Å": 1.0, "all_electrons_eV": 194.4, "VASP_eV": {"Ru and Pd at 400 eV": 37.05, "Ru_pv and Pd_pv at 400 eV": 180.7, "Ru_sv_GW and Pd_sv_GW at 900 eV": 230.4}, "error_in_%": {"Ru and Pd at 400 eV": -80.9, "Ru_pv and Pd_pv at 400 eV": -7.0, "Ru_sv_GW and Pd_sv_GW at 900 eV": 18.5}}, {"distance_Å": 1.1, "all_electrons_eV": 118.7, "VASP_eV": {"Ru and Pd at 400 eV": 19.54, "Ru_pv and Pd_pv at 400 eV": 109.4, "Ru_sv_GW and Pd_sv_GW at 900 eV": 134.3}, "error_in_%": {"Ru and Pd at 400 eV": -83.5, "Ru_pv and Pd_pv at 400 eV": -7.8, "Ru_sv_GW and Pd_sv_GW at 900 eV": 13.2}}, {"distance_Å": 1.2, "all_electrons_eV": 72.95, "VASP_eV": {"Ru and Pd at 400 eV": 11.05, "Ru_pv and Pd_pv at 400 eV": 66.95, "Ru_sv_GW and Pd_sv_GW at 900 eV": 79.8}, "error_in_%": {"Ru and Pd at 400 eV": -84.9, "Ru_pv and Pd_pv at 400 eV": -8.2, "Ru_sv_GW and Pd_sv_GW at 900 eV": 9.4}}, {"distance_Å": 1.3, "all_electrons_eV": 44.66, "VASP_eV": {"Ru and Pd at 400 eV": 7.195, "Ru_pv and Pd_pv at 400 eV": 41.45, "Ru_sv_GW and Pd_sv_GW at 900 eV": 47.84}, "error_in_%": {"Ru and Pd at 400 eV": -83.9, "Ru_pv and Pd_pv at 400 eV": -7.2, "Ru_sv_GW and Pd_sv_GW at 900 eV": 7.1}}, {"distance_Å": 1.4, "all_electrons_eV": 26.77, "VASP_eV": {"Ru and Pd at 400 eV": 5.245, "Ru_pv and Pd_pv at 400 eV": 25.8, "Ru_sv_GW and Pd_sv_GW at 900 eV": 28.17}, "error_in_%": {"Ru and Pd at 400 eV": -80.4, "Ru_pv and Pd_pv at 400 eV": -3.6, "Ru_sv_GW and Pd_sv_GW at 900 eV": 5.2}}, {"distance_Å": 1.5, "all_electrons_eV": 15.42, "VASP_eV": {"Ru and Pd at 400 eV": 3.906, "Ru_pv and Pd_pv at 400 eV": 15.87, "Ru_sv_GW and Pd_sv_GW at 900 eV": 15.97}, "error_in_%": {"Ru and Pd at 400 eV": -74.7, "Ru_pv and Pd_pv at 400 eV": 2.9, "Ru_sv_GW and Pd_sv_GW at 900 eV": 3.5}}, {"distance_Å": 1.6, "all_electrons_eV": 8.263, "VASP_eV": {"Ru and Pd at 400 eV": 2.631, "Ru_pv and Pd_pv at 400 eV": 9.243, "Ru_sv_GW and Pd_sv_GW at 900 eV": 8.457}, "error_in_%": {"Ru and Pd at 400 eV": -68.2, "Ru_pv and Pd_pv at 400 eV": 11.9, "Ru_sv_GW and Pd_sv_GW at 900 eV": 2.3}}, {"distance_Å": 1.8, "all_electrons_eV": 0.979, "VASP_eV": {"Ru and Pd at 400 eV": -0.141, "Ru_pv and Pd_pv at 400 eV": 1.526, "Ru_sv_GW and Pd_sv_GW at 900 eV": 1.008}}, {"distance_Å": 2.0, "all_electrons_eV": -1.738, "VASP_eV": {"Ru and Pd at 400 eV": -2.018, "Ru_pv and Pd_pv at 400 eV": -1.636, "Ru_sv_GW and Pd_sv_GW at 900 eV": -1.736}}, {"distance_Å": 2.2, "all_electrons_eV": -2.524, "VASP_eV": {"Ru and Pd at 400 eV": -2.64, "Ru_pv and Pd_pv at 400 eV": -2.528, "Ru_sv_GW and Pd_sv_GW at 900 eV": -2.526}}, {"distance_Å": 2.4, "all_electrons_eV": -2.516, "VASP_eV": {"Ru and Pd at 400 eV": -2.591, "Ru_pv and Pd_pv at 400 eV": -2.533, "Ru_sv_GW and Pd_sv_GW at 900 eV": -2.517}}]}, "notes_on_the_results": {"doubts": ["At 1.5, 1.8, 2, 2.2 Å a coupled-cluster amplitude is over 0.25, so one determinant describes the pair poorly, and MP2 and CCSD(T) are less sure there."]}, "run_times": ["a free atom's levels in PySCF, in r²SCAN and then Hartree–Fock, to choose its frozen core, 2 runs (1 atoms): 4 to 31 s each on 16 vCPUs (AMD EPYC).", "all-electron runs of a free atom in PySCF: a search of its configurations in r²SCAN, and then LDA, PBE0, ωB97M-V, Hartree–Fock, MP2 and CCSD(T), 2 runs (1 atoms): 96 to 129 s each on 16 vCPUs (AMD EPYC).", "all-electron runs of the pair at each distance in PySCF: a search of its configurations in r²SCAN, and then LDA, PBE0, ωB97M-V, Hartree–Fock, MP2 and CCSD(T) (2 atoms): 7,769 s on 32 vCPUs (AMD EPYC).", "a search of the pair's configurations, in all-electron Hartree–Fock in PySCF (2 atoms): 4,563 s on 16 vCPUs (AMD EPYC).", "all-electron runs of a free atom in PySCF, from each high-spin filling of its s and d orbitals: r²SCAN, LDA, PBE0, ωB97M-V, Hartree–Fock, MP2 and CCSD(T), 2 runs (1 atoms): 70 to 512 s each on 16 vCPUs (AMD EPYC).", "a wider search of the pair's configurations, in all-electron r²SCAN in PySCF (2 atoms): 1,592 s on 32 vCPUs (Intel Xeon).", "all-electron r²SCAN single points without spin in PySCF, of the pair and its atoms (2 atoms): 197 s on 16 vCPUs (AMD EPYC)."]}